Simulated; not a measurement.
{"formula": "BaYPt", "space_group": "P4/nmm", "property": "magnetic ground state among collinear orders", "method": {"name": "r²SCAN", "program": "dft", "known_error": "On metals with no moment on V to Ni or in an f shell in our tests, it told rightly whether a magnet has a net moment or is an antiferromagnet in 4 of 7, gave moments to 7 of 18 that have no magnetic order, and made weak magnets' moments several times too large. Its competing phases and elements may have used any of our builds. Put on one zero, their energies agreed within 0.13 meV per atom in nine of ten, but about one magnetic run in fifty ended in another state."}, "notes": ["The moments are spins alone, and a site's is that within a sphere whose radius is about 0.4 of its atom's shortest bond.", "The values with spin–orbit coupling rest on a further run, with no atom moved and the spins started along c. All the others leave it out."], "caution": "Some of these results are doubtful; see the notes after them.", "values": {"magnetic_order": "ferromagnetic", "kind_of_order_is_decided_in_this_method": false, "net_moment_μB_per_formula_unit": 0.14, "magnetisation_T": 0.018, "site_moments_μB": {"Ba": 0.03}, "spin_polarisation_at_fermi_level_percent": -2, "with_spin_orbit": {"net_spin_moment_μB_per_formula_unit": 0.25}, "without_it_on_the_same_k_points": {"net_spin_moment_μB_per_formula_unit": 0.32}, "list_of_orders": [{"order": "parallel spins", "energy_meV_per_magnetic_atom": -3.5}, {"order": "no moments", "energy_meV_per_magnetic_atom": 0}]}, "structure": {"origin_choice": 2, "cell": {"a": 5.028, "c": 7.461}, "sites": [["Ba", "2c", 0.25, 0.25, 0.3859], ["Y", "2a", 0.75, 0.25, 0], ["Pt", "2c", 0.25, 0.25, 0.8157]], "relaxed_in": "r²SCAN", "starting_structure": "a calculated one from the Alexandria database"}, "ground_state": {"method": "r²SCAN", "program": "dft", "energy_above_hull_meV_per_atom": 73}, "notes_on_the_results": {"notes": ["By their coarse meshes of k-points, the list's energies can be several meV off.", "The polarisation is averaged over about 0.1 eV, and is negative since it favours the minority spin.", "The magnetic order is undecided, since the lowest states are too close to rank with confidence. The values are for one of them. DFT often gives a metal weak moments that the real one lacks, so this one's may not be real.", "This is the lowest state found from seven collinear starts. The list's distances and energies, per Ba, are from rougher runs with fewer k-points, on the structure relaxed from parallel spins. With the full k-points, and relaxed only where that promised a gain, the best other state lies 2.2 meV per Ba higher. Most of the moment lies outside the spheres of the atoms that count as magnetic, so these energies aren't couplings between those atoms' spins.", "Its states at the Fermi level have no value with spin–orbit coupling, since the ground state and the further runs with it and without it don't all have the same net moment, which may or may not be the coupling's doing."]}}